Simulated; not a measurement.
{"formula": "Cs3Bi2Br9", "space_group": "P-3m1", "property": "point defect", "of": {"defect": "Pb on Bi's site"}, "method": {"name": "r²SCAN+rVV10 supercell at one k-point, searched from several starting structures in PBEsol, corrected for its size, and set against HSE06's band edges", "program": "VASP 6.6.1, with our DFT code for the band edges and the permittivity, and pydefect 0.10.1 for the correction", "known_error": "Twenty-four acceptors' levels were 0.26 eV from measured ones on average, and mostly too deep, and localised holes were up to 0.8 eV too deep; formation energies were 0.5 eV off for Schottky and Frenkel pairs, nearly all in halides, and a like calculation of neutral oxygen vacancies was 0.8 eV off."}, "notes": ["Spin–orbit coupling is left out, and could move a level in the 6p shell of Pb by half an eV or more, though hardly one in its 6s shell.", "Only the nearest neighbours are listed, so longer bonds may be left out. In such a compound of Bi, HSE06's gap may be too wide as well as too narrow, and the levels' depths err with it. The edges' error also passes into the formation energies of charged states, and of those with a shallow or localised carrier.", "The remaining notes are on the crystal's structure and ground state.", "Without spin–orbit coupling, the gap in r²SCAN+rVV10 of a compound of Pb, Bi or Po can be far wider than the real one, as it is in PbTe and Bi₂Te₃.", "With spin–orbit coupling a gap in r²SCAN+rVV10 is usually too narrow, so it needn't be nearer the real one than the gap without."], "caution": "Some of these results are doubtful; see the notes after them.", "structure": {"cell": {"a": 7.896, "c": 9.798}, "sites": [["Cs", "1a", 0, 0, 0], ["Cs", "2d", "1/3", "2/3", 0.336], ["Bi", "2d", "1/3", "2/3", 0.8068], ["Br", "3e", 0.5, 0, 0], ["Br", "6i", 0.1638, 0.8362, 0.6593]], "relaxed_in": "r²SCAN+rVV10", "starting_structure": "a measured one from the Crystallography Open Database"}, "values": {"host_band_gap_eV": 3.13, "stable_charges": [1, 0, -1], "transition_levels": [{"charges": "+1/0", "above_valence_band_eV": null, "below_conduction_band_eV": null}, {"charges": "0/-1", "above_valence_band_eV": 1.2, "below_conduction_band_eV": 1.93, "kind": "hole localised at the defect"}], "formation_energy_with_fermi_level_at_valence_band_top_eV": {"+1": 1.0, "0": 1.05, "-1": 2.25}, "formation_energy_with_fermi_level_in_mid_gap_eV": 0.69, "growth_for_these_energies": {"favours_the_defect": "most", "chemical_potentials_from_elements_at_0_K_eV": {"Pb": -1.1, "Bi": -0.36}, "in_equilibrium_with": ["Br₂ gas at 1000 K and 1 bar", "solid Cs₃BiBr₆ from OQMD", "solid CsPb₂Br₅ from the Materials Project"]}, "unpaired_electrons": {"+1": 0, "0": 1, "-1": 0}}, "ground_state": {"method": "r²SCAN+rVV10", "program": "our DFT code", "energy_above_hull_meV_per_atom": 0, "magnetic_order": "none"}, "notes_on_the_results": {"notes": ["Charges from +1 to −1 were calculated, in a supercell of 56 atoms whose images lie 9.8 Å apart. There, at one mean-value k-point, away from Γ, VASP relaxed nine defect structures with PBEsol, and then, with r²SCAN+rVV10, the best at each charge that the defect held. A relaxation stops, often at its first step in the second functional, once it is predicted to gain under 4 meV more in the first or 8 meV in the second, and that gain is counted. One that runs out of steps may have up to 50 meV left. The size correction (after Kumagai and Oba) uses a static permittivity taken as 9.5 to 9.7 by axis. In our DFT code's perturbation theory with r²SCAN a polar vibration is too near zero in frequency to fix the permittivity, and that vibration is taken as real and very soft.", "Aligned by the mean electrostatic potential, HSE06's valence-band top lies 0.24 eV below r²SCAN+rVV10's, and its conduction-band bottom 0.14 eV above r²SCAN+rVV10's, whose gap is 2.75 eV with the supercell's settings. These values leave out spin–orbit coupling, which narrows the ground state's gap by 0.85 eV. Unless it is said below, a deep level stays put while those edges move, so its depth changes by that edge's shift.", "The level (+1/0) isn't settled, since if the localised hole comes out too deep, it comes out too near the valence band. The crossing (+1/−1) doesn't depend on that, and lies 0.63 eV above the valence-band top. At the level (0/−1) the hole is localised on and around one Pb (one with 6 Br neighbours). Its energy is taken from the orbital that it empties, in the distorted cell with that orbital filled, since r²SCAN would spread it out, and moves with the valence-band top from r²SCAN to HSE06. In our tests holes that spread this far over their neighbours came out 0.2 to 0.3 eV too deep in a cell of the usual size.", "At a charge of −1, it has 6 Br at 2.82 to 3.07 Å, where Bi had 6 Br at 2.73 to 2.96 Å. At a charge of +1, it has 6 Br at 2.67 to 2.82 Å, where Bi had 6 Br at 2.73 to 2.96 Å. At a charge of 0 the defect has the localised hole. 25% of its orbital is on one Pb, with 43% in all on three Br nearby. The Pb's 6 bonds to Br, of 2.82 to 3.07 Å, shorten by between 0.08 and 0.11 Å. Farther out, six Cs at 4.58 to 4.81 Å move most, by 0.14 to 0.17 Å outwards.", "The following capture's numbers are only for information, and aren't settled, since the carrier is loosely trapped, and in GaN such a one's emission came out 0.8 eV too low. At a charge of 0 the defect can capture an electron from the conduction-band bottom, which frees 1.93 eV. The atoms then move, by 5.5 amu^½ Å in mass-weighted distance, and give 0.52 eV to phonons, so the emission peaks at 1.41 eV. Of that relaxation, 0.22 eV is the correction for the cell's size, mostly for the ions' polarisation beyond it. The motion and its forces are only those within the cell. By the forces that set off that motion, the phonons' mean energy is 19 meV, and so the Huang–Rhys factor is 27. That makes the band 0.24 eV wide at half its height in the cold, and 0.39 eV at 300 K. The two states' parabolas cross 0.97 eV up, which is the classical barrier to capture without light. Any error in HSE06's gap passes into these energies.", "Whether the perfect crystal traps a hole as deeply isn't known.", "These numbers aren't settled, and are only for information. Counted from the valence-band top, the runs put the level (+1/0) at 0.05 eV.", "Br₂ is taken as no richer than at 1000 K and 1 bar, and all else is at 0 K. With the Fermi level less than 0.88 eV below the conduction-band bottom its energy is below zero, so it would form until it had pushed the Fermi level back.", "Another form of this crystal is 4 meV per atom lower, so this one may be unstable to a distortion that this supercell can't hold."]}, "run_times": {"this_property": ["Our DFT code, r²SCAN single point, 2 runs (14 atoms): 8 s (18 k-points) and 23 s (100 k-points) on 4 vCPUs (AMD EPYC).", "Our DFT code, r²SCAN single point with band energies (14 atoms, 18 k-points, bands at 45 k-points): 11 s on 16 vCPUs (AMD EPYC).", "Our DFT code, r²SCAN single point with band energies (14 atoms, 18 k-points, bands at 15 k-points): 18 s on 4 vCPUs (AMD EPYC).", "Our DFT code, HSE06 single point with band energies (14 atoms, 18 k-points, bands at 2 k-points): 85 s on 16 vCPUs (Intel Xeon).", "Our DFT code, r²SCAN single point with band energies (14 atoms, 36 k-points, bands at 4 k-points): 14 s on 4 vCPUs (Intel Xeon).", "Our DFT code, r²SCAN DFPT Γ-point phonons, permittivity and Born charges with their ground state (14 atoms, 36 k-points, further k-points of its own for the field's response): 56 s on 16 vCPUs (Intel Xeon).", "pydefect, finite-size charge corrections, 15 runs: 2 to 4 s each on 4 vCPUs (AMD EPYC), summing to 43 s.", "Its runs, timed or not, include those on the perfect crystal, and any on an element, but not those behind its hull of competing phases."]}}